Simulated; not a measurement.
{"fragment": "Al(CH3CH(CH2)CH3)2(Me-amd)", "formula": "AlC12H27N2", "abbreviations": {"CH3CH(CH2)CH3": "isobutyl, C4H9", "Me-amd": "N,N'-dimethylacetamidinate, C4H9N2"}, "face": "RuAl(110)", "about": "Part of a network of reactions for the thermal atomic layer deposition of RuAl on itself. The slab was cut from the crystal at rev-vdW-DF2's lattice (a = 2.993 Å), and is 6.3 Å thick, with its lowest 50% of atoms held and Al and Ru outermost. In rev-vdW-DF2 its surface energy is 42% above that of the lowest face that was tried, (100), at chemical potentials midway between those of the film's equilibria with its two neighbouring solids. In rev-vdW-DF2's tests of this slab with Cl, CO and an adatom, a finer k-mesh than the energies' moved an energy of adsorption by up to 0.007 eV (0.4%), a wider cell (where the site was the same) by 0.01 eV (0.6%), and more held layers by 0.05 eV (2.7%), where the percentages are of those energies' mean size. The clean slab has no moment in rev-vdW-DF2, but r²SCAN+rVV10 has a magnetic state that is 1 meV an atom lower, which isn't used.", "method": "Plane-wave PAW DFT. rev-vdW-DF2 made the structures and vibrations, from starts that learned potentials proposed, and r²SCAN+rVV10, optB88-vdW and RPBE are single points on those structures. optB88-vdW is close kin to rev-vdW-DF2, so their agreement shows little, and RPBE has no dispersion, so it binds large fragments too weakly. A star marks what is adsorbed. Each fragment is alone in its cell on a clean face, where a film that grows is crowded and rough. Energies are electronic, with no zero-point energy unless they say so. The slab is Al56Ru56, with its lowest 56 atoms held, in a cell of 1.77 nm² by 25 Å, with a dipole correction. Its k-mesh is 2×2 shifted for structures and 3×3 shifted for energies, which are extrapolated from a Gaussian smearing of 0.2 eV. Each energy had a search for lower electronic states. rev-vdW-DF2's also tested for a magnet, and the other methods have spin only where it found one. Free molecules and solids were relaxed in rev-vdW-DF2 too, in cells and meshes of their own, and each method has one cutoff for them and the slab. Atoms count as bonded within 1.22 times the sum of their covalent radii plus 0.1 Å, and hollows of different stacking aren't told apart. Wavenumbers are with the slab held still, so by the reduced mass the stretch of a bond to one of its atoms is too low, by up to about half where that atom is much the lighter.", "search": "The learned potential PET-MAD relaxed 112 starts, which were made by docking it at random sites. It then tried 96 changes to the lowest. Another learned potential relaxed 144 more starts. DFT relaxed 4 of the proposed structures.", "known_errors": ["Against 9 binding energies of H, O and small molecules on Ru, Rh and Ir, derived from measurements, the mean absolute error was 0.33 eV (29% of the mean size) in rev-vdW-DF2, 0.49 (43%) in r²SCAN+rVV10, 0.33 (29%) in optB88-vdW and 0.29 (25%) in RPBE. In rev-vdW-DF2, all of them were too strong. RPBE's error is mostly that of NH₃ and two alkanes, which it binds too weakly or not at all. In rev-vdW-DF2, 7 differences between them of over 0.2 eV (0.61 on average) were 25% off, and 100% had the right sign. So rev-vdW-DF2 missed our pass mark (0.2 eV and 25%, with differences under 50% off and 85% right in sign). Trends between faces are barely tested. No measured case had a halogen, a precursor or a large ligand, or was on Mo or a compound.", "In all 26 whole reactions that were checked against tabulated enthalpies (of metal halides, carbonyls and RuO₄), all four methods put the way from the gaseous precursor to the film too far uphill, by a mean 1.6 to 1.9 eV a molecule (47% to 57% of the mean size). Their spread doesn't show this error, and how it's shared among the steps is unknown.", "A random 75 early fragments were searched again, about three times as hard and from another seed. In rev-vdW-DF2 that found a state over 0.1 eV lower (3% of a mean formation energy) in 6 of them, by at most 0.8 eV. The larger ones among them had had about 50 to 65 starts on PET-MAD, where later ones have 112."], "first_starts_that_became_something_else_on_PET-MAD": {"Al(CH3CH(CH2)CH3)(Me-amd)* + CH3CH(CH2)CH3*": 10, "Al(CH3CH(CH2)CH3)2* + Me-amd*": 3, "Al(CH3NC(CH2)NCH2)(CH3CH(CH2)CH3)2* + 2 H*": 1}, "adsorption_energy_eV": {"reaction": "Al(CH3CH(CH2)CH3)2(Me-amd)(g) → Al(CH3CH(CH2)CH3)2(Me-amd)*", "rev-vdW-DF2": -2.63, "r²SCAN+rVV10": -3.11, "optB88-vdW": -2.59, "RPBE": 0.33, "range": "3.44 eV, 159% of their mean size (0.52 eV without RPBE)", "signs": "differ, but only by RPBE's"}, "formation_energy_eV": {"reaction": "Al(solid) + 12 CH4(g) + 2 NH3(g) → Al(CH3CH(CH2)CH3)2(Me-amd)* + 13.5 H2(g)", "rev-vdW-DF2": 5.81, "r²SCAN+rVV10": 6.53, "optB88-vdW": 5.51, "RPBE": 11.16, "range": "5.65 eV, 78% of their mean size (1.02 eV without RPBE)", "signs": "agree"}, "desorption": {"about": "Whole, by detailed balance with an ideal gas, assuming that every collision sticks with no barrier, on 15 sites a nm². It may react sooner. The adsorbate's atoms vibrate harmonically on a rigid slab, with imaginary modes and those under 50 cm⁻¹ raised to that, which understates the entropy of what is loosely bound.", "°C": [200, 300, 400], "rev-vdW-DF2_zero_point_change_on_adsorbing_eV": -0.08, "free_energy_of_adsorption_at_10_Pa_eV": {"rev-vdW-DF2": [-0.96, -0.59, -0.23], "r²SCAN+rVV10": [-1.44, -1.07, -0.71], "optB88-vdW": [-0.92, -0.55, -0.19]}, "log10_rate_constant_per_s": {"rev-vdW-DF2": [-6.5, -1.5, 1.9], "r²SCAN+rVV10": [-11.6, -5.8, -1.7], "optB88-vdW": [-6.0, -1.2, 2.3], "range": [5.6, 4.6, 4.0]}, "unbound_at_this_structure_or_too_weakly_bound_for_a_rate_in": ["RPBE"]}, "in_rev-vdW-DF2": {"bonded": "Al to 1 Al and 2 Ru; C to 1 Ru; H to 1 Ru; N to 1 Al; N to 1 Ru", "bonds_to_the_slab_Å": {"Al1–Ru(s)": [2.61, 2.67], "Al1–Al(s)": [2.71], "C15–Ru(s)": [2.52], "H16–Ru(s)": [1.98], "N32–Al(s)": [2.0], "N38–Ru(s)": [2.26]}, "own_bonds_Å": {"Al1–C2": 2.02, "C2–C5": 1.53, "C5–H6": 1.14, "C5–C7": 1.53, "C5–C11": 1.53, "Al1–C15": 2.02, "C15–H16": 1.15, "C15–C18": 1.54, "C18–C20": 1.53, "C18–C24": 1.53, "C28–N32": 1.47, "N32–C33": 1.33, "C33–C34": 1.5, "Al1–N38": 2.11, "C33–N38": 1.37, "N38–C39": 1.48}, "bader_charge_e": -0.21, "bader_charges_e": {"Al1": 2.05, "C2": -0.63, "C5": 0.08, "C7": 0.0, "C11": 0.03, "C15": -0.68, "C18": 0.09, "C20": 0.01, "C24": 0.03, "C28": 0.31, "N32": -1.32, "C33": 0.95, "C34": 0.01, "N38": -1.24, "C39": 0.29}, "work_function_eV": {"clean": 4.91, "with_it": 3.83}, "d_band_centre_of_the_bonded_atoms_when_clean_eV": -0.83, "largest_move_of_a_slab_atom_Å": 0.2, "wavenumbers_cm-1": "48 51 62 75 83 88 97 114 122 140 145 156 166 178 179 196 208 224 231 244 249 255 271 279 297 322 326 333 362 368 383 387 393 418 423 434 510 517 542 575 609 617 628 795 798 813 864 877 920 927 932 935 942 985 993 996 1011 1045 1059 1063 1078 1084 1108 1112 1120 1129 1137 1148 1159 1181 1214 1253 1274 1297 1304 1307 1316 1334 1352 1353 1354 1356 1367 1380 1391 1395 1399 1410 1416 1420 1422 1430 1436 1442 1443 1443 1445 1448 1489 2373 2448 2651 2653 2670 2885 2898 2901 2918 2919 2927 2931 2932 2946 2949 2958 2966 2981 2986 2988 2999 2999 3000 3001 3004 3055 3071", "poses_and_their_eV_above_it_on_the_structures_mesh": [["Al to 1 Al and 2 Ru; C to 1 Ru; H to 1 Ru; N to 1 Al; N to 1 Ru", 0.0], ["Al to 1 Al and 2 Ru; C to 1 Ru; H to 1 Ru; N to 1 Ru; N to 1 Al", 0.05], ["Al to 1 Al and 2 Ru; H to 1 Ru; N to 1 Ru; C to 1 Ru; N to 1 Al and 1 Ru", 0.06], ["Al to 1 Al and 2 Ru; H to 1 Ru (×2); N to 1 Ru (×2)", 0.2]], "structure_Å": "Al1 0.00 0.00 2.17; C2 -1.29 0.92 3.42; H3 -1.97 0.13 3.78; H4 -0.70 1.22 4.31; C5 -2.15 2.13 3.03; H6 -2.61 1.92 2.01; C7 -1.32 3.40 2.91; H8 -0.74 3.58 3.83; H9 -1.95 4.29 2.73; H10 -0.55 3.32 2.10; C11 -3.33 2.34 3.98; H12 -3.95 3.19 3.66; H13 -3.96 1.44 4.03; H14 -2.96 2.55 5.00; C15 1.95 0.27 2.65; H16 2.73 0.23 1.81; H17 2.25 -0.65 3.19; C18 2.30 1.52 3.49; H19 1.60 2.34 3.24; C20 3.72 2.02 3.21; H21 4.47 1.25 3.45; H22 3.96 2.93 3.77; H23 3.84 2.28 2.13; C24 2.16 1.20 4.98; H25 1.16 0.81 5.23; H26 2.90 0.44 5.28; H27 2.34 2.09 5.60; C28 2.90 -3.20 2.61; H29 3.05 -2.70 3.58; H30 3.01 -4.29 2.73; H31 3.75 -2.83 1.97; N32 1.64 -2.81 1.98; C33 0.54 -2.77 2.72; C34 0.45 -3.52 4.02; H35 0.27 -2.84 4.87; H36 -0.40 -4.23 3.99; H37 1.36 -4.10 4.22; N38 -0.53 -2.04 2.29; C39 -1.81 -2.32 2.99; H40 -2.57 -1.61 2.63; H41 -1.72 -2.22 4.08; H42 -2.16 -3.34 2.74; Al(s) -0.79 1.19 -0.14; Ru(s) 1.68 0.42 0.14; Ru(s) -0.84 -1.41 0.14; Al(s) 1.65 -2.18 0.08"}, "run_times": ["a search for a fragment's poses with the learned potential PET-MAD (154 atoms): 1,472 s on 16 vCPUs (Intel Xeon).", "relaxations with a learned potential, and not DFT (154 atoms): 36 s on one shared H100.", "rev-vdW-DF2 relaxation of a slab, 5 runs (112 to 154 atoms): 59 to 654 s each on 16 vCPUs (AMD EPYC, Intel Xeon).", "rev-vdW-DF2 single point on a slab, with a search for lower electronic states, 4 runs (112 to 154 atoms): 43 to 1,642 s each on 16 vCPUs (AMD EPYC, Intel Xeon).", "r²SCAN+rVV10 single point on a slab, with a search for lower electronic states, 2 runs (112 to 154 atoms): 177 to 701 s each on 16 vCPUs (AMD EPYC, Intel Xeon).", "optB88-vdW single point on a slab, with a search for lower electronic states, 2 runs (112 to 154 atoms): 94 to 302 s each on 16 vCPUs (AMD EPYC, Intel Xeon).", "RPBE single point on a slab, with a search for lower electronic states, 2 runs (112 to 154 atoms): 69 to 133 s each on 16 vCPUs (AMD EPYC, Intel Xeon).", "rev-vdW-DF2 force constants of an adsorbate by finite differences in the DFT code, 7 runs (154 atoms): 927 to 3,296 s each on 16 vCPUs (AMD EPYC, Intel Xeon)."]}